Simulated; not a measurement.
{"formula": "Ba2DyWO6", "space_group": "C2/m", "property": "effective masses", "method": {"name": "r²SCAN+U without spin–orbit coupling or phonons, as the bare bands' conductivity masses, averaged over each edge's carriers at 300 K", "program": "Our DFT code and BoltzTraP2 26.3.1"}, "notes": ["A carrier's mass is the harmonic mean over directions.", "The distance to the next band is the least at one k-point, among the states within 0.1 eV of the edge.", "Spin–orbit coupling on its heavy atoms can change the masses markedly.", "Real 4f levels, which are left out, can lie within the gap, and then take the place of a band edge.", "The moments are held in their order, which a real crystal may have lost at 300 K. Another order, even of nearly the same energy, can halve or double a heavy mass.", "Values are capped at 50 mₑ. A heavier mass is only rough, and the interpolation's noise can make it far too light.", "These masses can depend strongly on the U, and with the same U two codes differed by a quarter in one of our tests. Real carriers in such a crystal may hop as small polarons, which are left out.", "The remaining notes are on the crystal's structure and ground state.", "Dy is calculated as trivalent, with its 4f electrons held in the core, so their moment and levels are left out. Its PAW file is pslibrary's, regenerated with an added f projector that was set by agreement with VASP.", "VASP's runs for spin–orbit coupling didn't start from the ground state's filling of the orbitals, and with a U they may have ended in others.", "The gap in r²SCAN+U may be too narrow, but a U on Mo or W can also open a gap in a crystal that is really a metal.", "The ground state's values with spin–orbit coupling are our DFT code's without it, plus the changes that VASP finds in r²SCAN+U, since our DFT code can't add it with our PAW files that hold 4f electrons in the core.", "The magnetic orders were compared without spin–orbit coupling, which is strong on W, and can change which is lowest.", "r²SCAN+U can choose the wrong magnetic order, or give one to a crystal that really has none.", "A U can give moments to a compound with one d electron that really has none, as it does the metal SrVO₃, and VO₂, whose ions really pair."], "caution": "Some of these results are doubtful; see the notes after them.", "values": {"electron_mass_mₑ": 0.82, "electron_masses_by_direction_mₑ": {"along a": 0.54, "along b": 0.55, "normal to the ab plane": "over 50"}, "electron_density_of_states_mass_mₑ": 1.8, "effective_density_of_conduction_states_at_300_K_per_cm3": 6e+19, "distance_to_the_next_conduction_band_of_its_spin_eV": 0.11, "hole_mass_mₑ": 4.4, "hole_masses_by_direction_mₑ": {"normal to the ab plane": 2.8, "along b": 3.2, "along a": 47}, "hole_density_of_states_mass_mₑ": 9.5, "effective_density_of_valence_states_at_300_K_per_cm3": 7.3e+20, "distance_to_the_next_valence_band_of_its_spin_eV": 2.28}, "structure": {"cell": {"a": 8.302, "b": 8.503, "c": 5.92, "beta": 134.34}, "sites": [["Ba", "4g", 0, 0.2513, 0], ["Dy", "2c", 0, 0, 0.5], ["W", "2d", 0, 0.5, 0.5], ["O", "4h", 0, 0.2624, 0.5], ["O", "4i", 0.2486, 0, 0.4573], ["O", "4i", 0.2837, 0, 0.025]], "relaxed_in": "r²SCAN+U (U = 3 eV on W)", "starting_structure": "a calculated one from the Alexandria database"}, "ground_state": {"method": "r²SCAN+U", "program": "our DFT code", "energy_above_hull_meV_per_atom": 0, "magnetic_order_without_4f_moments": "antiferromagnetic"}, "repeats": [{"of": "a calculation of effective masses", "report": ["Carrier masses, on the structure that our DFT code relaxed, by BoltzTraP2 on VASP's bands in r²SCAN+U without spin–orbit coupling, whose gap is 0.92 eV. They are averaged over the carriers in all of a band edge's valleys at 300 K, with one relaxation time.", "Electrons: 0.52 mₑ along a, 0.53 along b and 68 normal to the ab plane, with a harmonic mean of 0.78. Their density-of-states mass, with all bands and valleys, is 1.70 mₑ. At the edge's own wavevector, the next band of its spin lies 0.18 eV higher. Among the states within 0.1 eV of the edge, that vertical distance falls to about 0.09 eV.", "Holes: 3.06 mₑ normal to the ab plane, 3.55 along b and 47.8 along a, with a harmonic mean of 4.76. Their density-of-states mass, with all bands and valleys, is 10.4 mₑ. At the edge's own wavevector, the next band of its spin lies 2.78 eV lower. Among the states within 0.1 eV of the edge, that vertical distance falls to about 2.50 eV.", "A mass over 50 mₑ is only rough, and the interpolation's noise can make it far too light.", "The magnetic cell is twice as large as the crystal's primitive cell. That folds the bands, so the next band can be the same one, brought from another wavevector.", "Each run chooses its own uniform k-mesh, which here has 192 points, so part of any difference from another run may be the mesh's.", "These masses can depend strongly on the U, and with the same U two codes differed by a quarter in one of our tests. Real carriers in such a crystal may hop as small polarons, which are left out.", "VASP can't search for the lowest filling of the d orbitals, so it was started from the one that our DFT code found, and kept that.", "The f projector that our DFT code uses for Dy was set by agreement with VASP, so the two codes aren't wholly independent here."], "run_times": {"this_calculation": ["Our DFT code, r²SCAN+U single point, 3 runs (20 atoms, spin-polarised): from 21 s (24 k-points, light settings) to 44 s (32 k-points) on 4 vCPUs (Intel Xeon), summing to 1.8 min.", "Our DFT code, r²SCAN+U single point (20 atoms, 150 k-points, spin-polarised): 32 s on 16 vCPUs (Intel Xeon).", "Our DFT code, r²SCAN+U search for the lowest filling of the orbitals, 2 runs (20 atoms, 8 k-points, spin-polarised, light settings): 15 s to 2.1 min each on 4 vCPUs (Intel Xeon).", "BoltzTraP2, band interpolation and Boltzmann transport (20 atoms, 8 bands, 593 irreducible k-points): 20 s on 4 vCPUs (Intel Xeon)."]}}], "notes_on_the_results": {"notes": ["Electrons: 0.54 mₑ along a, 0.55 along b and over 96 normal to the ab plane, with a harmonic mean of 0.82. Their density-of-states mass, with all bands and valleys, is 1.78 mₑ. At the edge's own wavevector, the next band of its spin lies 0.21 eV higher. Among the states within 0.1 eV of the edge, that vertical distance falls to about 0.11 eV.", "The magnetic cell is twice as large as the crystal's primitive cell. That folds the bands, so the next band can be the same one, brought from another wavevector.", "The remaining notes are on the crystal's structure and ground state.", "The lowest calculated mixture of competing phases rests on the fitted energy of W, with which that metal's compounds are usually off by 0.1 eV for each of its atoms, and seldom by over 0.3. Alloys and other metal-rich compounds of W are left out in r²SCAN+U, and one of them might lower the mixture."], "on_the_method": {"known_error": "We have no test on magnets or on bands as narrow as its holes', whose masses depend strongly on the functional and the U, and whose real carriers often hop as small polarons."}}, "run_times": {"this_property": ["Our DFT code, r²SCAN+U single point with band energies, 5 runs (20 atoms, 180 k-points, spin-polarised): from 61 s (bands at 57 k-points) to 3.6 min (bands at 259 k-points) on 16 vCPUs (Intel Xeon), summing to 11 min.", "BoltzTraP2, band interpolation and Boltzmann transport (20 atoms, 8 bands, 575 irreducible k-points): 6 s on 4 vCPUs (AMD EPYC).", "Together these used 2.9 vCPU-hours."]}}